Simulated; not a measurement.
{"property": "capture of carriers at a defect's level", "host": "α-quartz SiO₂", "formula": "SiO2", "space_group": "P3_221", "defect": "N on a site of O next to S on a site of O", "symbol": "N_O–S_O", "level": "(+2/+1)", "method": "Every value is calculated by DFT, and not measured, in our plane-wave PAW DFT code. Each is under its method's name: the screened hybrid HSE06; DD-r²SCAN, which is r²SCAN with a share of 1/ε∞ = 0.417 of unscreened exact exchange; the middle-range hybrid HISS; or plain r²SCAN, whose gap is too narrow. The cell has 144 sites, on r²SCAN's lattice, with one mean-value k-point and smooth cutoffs centred on 510 eV (HSE06 and HISS) and 540 eV (DD-r²SCAN and r²SCAN). Each charge's start came from a search of many sites, shapes and spins in r²SCAN and HSE06, on an earlier build. HSE06 relaxed those starts. To find two states that a downhill path joins, one charge's structure is then given the other charge and relaxed. Each method relaxed both states at those spins, and followed each along the line through the minima, with closed shells kept unpolarised. Lower electronic states were searched for at both minima's structures, and not at the other points. The points take a looser SCF tolerance than the default, which moved a test's energy by under 0.2 meV. Where the carrier leaves its orbital on the defect, the difference of the two curves is extended as a straight line. Levels have Kumagai and Oba's correction (Phys. Rev. B 89, 195205), and count from that method's own band edges. The ions beyond the cell are added, as a second vibration that a point charge displaces, to the relaxation energies, Huang–Rhys factors, light, barriers and cross-sections. Cross-sections follow Alkauskas, Yan and Van de Walle (Phys. Rev. B 90, 075202), on each method's anharmonic curves. All take HSE06's electron–phonon coupling with the bands within 26 meV of the edge, uncorrected for the cell's charge, and a point charge's Sommerfeld factor at HSE06's harmonic mean mass. That analysis is by our own code. There is no spin–orbit coupling, dispersion term, vibrational entropy or narrowing of the gap by vibrations.", "lab_check": {"result": "This kind missed most of the marks that were set before it was compared with measurements. Only its levels passed. The figures are HSE06's, mostly for Si, Ge and GaN, and no gate oxide or silicon nitride was checked.", "levels": "Passed in HSE06 and DD-r²SCAN, and missed in the other two. 55 of 57 were found, and missed by 0.13 eV on average (10% of the gap), and by up to 0.67. DD-r²SCAN's missed by 0.13, HISS's by 0.18 and r²SCAN's by 0.28. Differences within a host missed by 0.14 eV, which is 90% of their mean size, though those over 0.2 eV had the right sign in 93% of pairs. The only three in oxides (Ga₂O₃ and ZnO) were all about 0.4 eV too shallow (34 to 71% of their depth). HSE06's gaps of GaN and AlN are 8% too narrow, and the other hybrids' 5 to 16% too wide. Oxides' gaps may be further off.", "relaxation_energies": "Missed. 20 were too large by 0.17 eV on average (53% of the measured mean), as an offset and not a factor, and the other hybrids' were larger still. In GaN about 0.07 eV of that comes from how the measured ones are defined. Changes within a host were good to 28%, and those over 0.1 eV had the right sign in 96% of pairs. Ten phonon energies were 37% too low, largely as they leave out the ions beyond the cell.", "light": "Missed. All 16 energies were too low, by 0.45 eV on average (17%; DD-r²SCAN's missed by 12% and HISS's by 11%) and by up to 1.3 in ZnO, though changes over 0.2 eV within a host all had the right sign. Ten widths in GaN were within 11% on average, but their order was unreliable.", "cross_sections": "Missed badly. 30 of 44 got a value. The 16 that release under three times their relaxation energy were off by a median factor of 10, and by up to 10⁵. The other 14 were off by a median factor of about 6,000, and by up to 10¹⁰ or more, nearly all too low, as were all 7 at attractive centres.", "barriers": "Missed. The cross-sections' own had a value for only 11, which missed by 0.02 eV on average, or as much as their size. Of the 16 classical barriers on the curves, 8 were under 0.1 eV, and the rest were 0.12 to 2.3 eV. So a high barrier or a small cross-section here doesn't show that the real capture is slow."}, "known_error": "A random sample, of 69 levels of 25 defects, was repeated in HSE06 in a cell about twice as large, at one k-point. In gaps over 2 eV the levels moved by 0.3% of the gap on average, the relaxation energies by 1.5% of their mean and the barriers by 5% of theirs. In narrower gaps those were 1.3%, 7% and 27%, the last mostly in a few cases. Cross-sections typically moved under twofold, but at worst by over 10⁵ (in Ge). By the later, fuller set of those repeats, about one in nine distances between the minima, and one in seven Huang–Rhys factors, moved by 10% or more. Searching 26 crossings in all coordinates changed their barriers by about 20% of their mean, and lowered 5 by over 0.1 eV. In a small cell, VASP's HSE06 repeated 172 sums of the two relaxation energies to 0.3% of their mean in the wider gaps, and to 0.5% in the narrower. In one more it ended in another electronic state, and was 55% higher. A barrier that rests on an extended curve is rough. Searching 61 defects again, with three times the random moves, found a lower state at 7 of their 183 stable charges (4%).", "definitions": "Q is the mass-weighted distance along the straight line from the higher charge's minimum (x = 0) to the lower's (x = 1). A charge's relaxation energy is its energy at the other's structure above its own minimum. Its phonon energy is from the cell's curvature along Q about that minimum, and its Huang–Rhys factor counts the phonons in its relaxation. A barrier on the curves is the least classical energy at which the two states meet, with the carrier at its band's edge. Tunnelling or a crossing off the line can make a real activation energy far lower, and a repulsive centre's field adds to it. Marcus's is (released − λ)²/4λ, for the mean relaxation energy λ, where the two are within twofold. A capture is inverted if it releases more than the final charge's relaxation energy. Light's energies are vertical ones, between the level and that band's edge. They're given where they lie in the gap and both charges keep the carrier on the defect, and don't show that it glows. A width is at half height, for a Gaussian. It takes one vibration along the line for all those in the cell, and so is narrower than they would give wherever soft and stiff ones both take part. A cross-section is for direct capture by many phonons alone, into one final structure, and is the coefficient over √(3kT/m), with the density-of-states mass. It leaves out capture through excited or hydrogen-like states, other vibrations, Auger capture and light, so a real one can be far larger. The carrier is taken to be in its band, though many oxides trap holes by themselves. A host's atom between the sites, with an empty site beside it, has sometimes just swung aside by about 1 Å, with its bonds whole. A small v is a vacancy.", "notes_with_values_in_HSE06_unless_they_name_another_method": ["Some of these results are doubtful; see the notes after them."], "band_gap_eV": {"HSE06": 7.82, "DD-r²SCAN": 10.58, "HISS": 8.97, "r²SCAN": 6.61}, "level_above_valence_band_eV": {"HSE06": 0.67, "DD-r²SCAN": 2.32, "HISS": 1.25, "r²SCAN": -0.06}, "distance_between_the_minima_u½Å": {"HSE06": 3.33, "DD-r²SCAN": 6.04, "HISS": 5.1, "r²SCAN": 2.89}, "longest_move_of_an_atom_Å": {"HSE06": 0.3, "DD-r²SCAN": 0.57, "HISS": 0.48, "r²SCAN": 0.25}, "part_of_each_relaxation_energy_from_ions_beyond_the_cell_eV": 0.33, "states": [{"charge": 2, "net_spin_μB": 1, "structure_in_HSE06": "One N lies between the sites, with 1 S at 1.64 Å and 2 Si at 1.85 to 1.86 Å. One S lies 0.87 Å from a 2-fold site of O, with 1 N at 1.64 Å, 3 Si at 2.22 to 2.85 Å and 2 O at 2.82 to 2.87 Å. A 2-fold site of O is empty, 1.02 Å from the N and 2.60 Å from the S. Those two atoms are 1.64 Å apart.", "relaxation_is_a_rough_one_from_an_extended_curve_in": "r²SCAN", "relaxation_energy_eV": {"HSE06": 1.21, "DD-r²SCAN": 1.4, "HISS": 1.35, "r²SCAN": 1.0}, "phonon_energy_meV": {"HSE06": 25, "DD-r²SCAN": 15, "HISS": 17, "r²SCAN": 27}, "Huang_Rhys_factor": {"HSE06": 39.0, "DD-r²SCAN": 72.0, "HISS": 63.0, "r²SCAN": 28.0}}, {"charge": 1, "net_spin_μB": 0, "structure_in_HSE06": "One N lies between the sites, with 1 S at 1.73 Å and 2 Si at 1.76 to 1.78 Å. One S lies 0.89 Å from a 2-fold site of O, with 1 N at 1.73 Å and 2 Si at 2.19 to 2.30 Å. A 2-fold site of O is empty, 1.08 Å from the N and 2.71 Å from the S. Those two atoms are 1.73 Å apart.", "relaxation_energy_eV": {"HSE06": 1.51, "DD-r²SCAN": 2.08, "HISS": 1.94, "r²SCAN": 1.34}, "phonon_energy_meV": {"HSE06": 33, "DD-r²SCAN": 28, "HISS": 29, "r²SCAN": 34}, "Huang_Rhys_factor": {"HSE06": 39.0, "DD-r²SCAN": 66.0, "HISS": 58.0, "r²SCAN": 32.0}}], "electron_capture": {"reaction": "N_O–S_O(+2) + e⁻ → N_O–S_O(+1)", "centre": "attractive", "energy_released_eV": {"HSE06": 7.15, "DD-r²SCAN": 8.26, "HISS": 7.72, "r²SCAN": 6.67}, "barrier_rests_on_an_extended_curve_in": "HSE06 and r²SCAN", "barrier_on_the_curves_eV": {"HSE06": "over 2.5", "DD-r²SCAN": "over 2.5", "HISS": "over 2.5", "r²SCAN": "over 2.5"}, "Marcus's_barrier_eV": {"HSE06": "over 2.5", "DD-r²SCAN": "over 2.5", "HISS": "over 2.5", "r²SCAN": "over 2.5"}, "emitted_light_eV": {"HSE06": 5.64, "DD-r²SCAN": 6.18, "HISS": 5.78, "r²SCAN": 5.33}, "its_width_at_0_K_eV": {"HSE06": 0.65, "DD-r²SCAN": 0.6, "HISS": 0.63, "r²SCAN": 0.64}, "absorbed_light_that_frees_the_carrier_eV": {"DD-r²SCAN": 9.66}, "doubts_on_the_cross_section": "In HSE06 the capture releases over three times its relaxation energy, where one vibration gives far too little, and other routes usually take over. An attractive centre often captures much faster through its hydrogen-like states.", "direct_multiphonon_cross_section_at_300_K_cm²": {"HSE06": "under 1e-24", "HISS": "under 1e-24", "r²SCAN": "under 1e-24"}, "in_HSE06": {"coupling_eV_per_u½Å": 0.073, "coupling_taken_at": "N_O–S_O(+1)", "Sommerfeld_factor_at_300_K": 51.0}}, "hole_capture": {"reaction": "N_O–S_O(+1) + h⁺ → N_O–S_O(+2)", "centre": "repulsive", "energy_released_eV": {"HSE06": 0.67, "DD-r²SCAN": 2.32, "HISS": 1.25, "r²SCAN": -0.06}, "barrier_on_the_curves_eV": {"HSE06": 0.07, "HISS": 0.0}, "Marcus's_barrier_eV": {"HSE06": 0.09, "DD-r²SCAN": 0.05, "HISS": 0.02, "r²SCAN": 0.32}, "emitted_light_eV": {"DD-r²SCAN": 0.92}, "its_width_at_0_K_eV": {"DD-r²SCAN": 0.56}, "absorbed_light_that_frees_the_carrier_eV": {"HSE06": 2.18, "DD-r²SCAN": 4.4, "HISS": 3.19, "r²SCAN": 1.28}, "doubts_on_the_cross_section": "A point charge overstates the repulsion of so heavy or weakly screened a carrier.", "direct_multiphonon_cross_section_at_300_K_cm²": {"HSE06": "under 1e-24", "HISS": "under 1e-24", "r²SCAN": "under 1e-24"}, "in_HSE06": {"coupling_eV_per_u½Å": 0.0036, "coupling_taken_at": "N_O–S_O(+2)", "Sommerfeld_factor_at_300_K": 4.2e-10}}, "agreement_between_methods": {"the_level_lies": {"in the gap's lower half": "HSE06, DD-r²SCAN and HISS", "outside the gap": "r²SCAN"}, "the_lower_barrier_on_the_curves_is": {"the hole's": "HSE06, DD-r²SCAN, HISS and r²SCAN"}, "the_electron's_capture_is": {"inverted": "HSE06, DD-r²SCAN, HISS and r²SCAN"}, "the_hole's_capture_is": {"not inverted": "HSE06, HISS and r²SCAN", "inverted": "DD-r²SCAN"}, "range_of_λ_among_the_hybrids_as_percent_of_its_mean": 24}, "atoms_in_HSE06": {"orbital_that_takes_the_carrier": "By Löwdin's projections at x = 0.5 and one k-point, which can make like atoms differ, it has 44% on N1 (mostly p) and 34% on S1 (mostly p), and 1% on the half of the atoms that is furthest from the defect.", "bonds_and_near_distances_that_change_most_Å_from_+2_to_+1": ["Si4–S1 2.615 → 2.298", "Si1–N1 1.865 → 1.775", "N1–S1 1.640 → 1.727", "Si2–N1 1.846 → 1.764", "Si3–S1 2.224 → 2.190", "Si4–O1 1.573 → 1.603"], "columns": "atom | place at x = 0, in Å from the defect's middle | move to x = 1, in Å | moments at x = 0 and 1, in μB | Bader charges likewise", "nearest_atoms": ["N1 | 0.18 -0.11 -0.19 | -0.07 0.00 -0.01 | 0.40 0.00 | -1.69 -1.84", "S1 | -1.22 -0.25 0.65 | -0.10 0.14 0.10 | 0.40 0.00 | 0.15 -0.42", "Si1 | -0.11 0.98 -1.67 | -0.04 -0.04 0.07 | 0.02 0.00 | 3.31 3.31", "Si2 | 1.50 -1.30 0.33 | -0.14 0.03 -0.05 | 0.02 0.00 | 3.30 3.30", "Si3 | -0.56 -1.53 2.35 | -0.09 0.04 -0.03 | 0.01 0.00 | 3.26 3.25", "Si4 | -3.62 -1.00 -0.07 | 0.29 0.06 0.07 | 0.04 0.00 | 3.24 3.22", "O1 | -4.27 -1.39 1.31 | 0.09 0.06 -0.01 | 0.00 0.00 | -1.65 -1.66"]}, "curves_in_HSE06": {"columns": "x | Q in u½Å | the cell's energy in eV above its own minimum, of N_O–S_O(+2) | of N_O–S_O(+1). Brackets mark a point that the curve leaves out, as one charge's electrons are changing their state there or before it, and a dash one that wasn't obtained.", "points": ["-1.86 | -6.21 | 2.614 | (7.002)", "-1.37 | -4.56 | 1.404 | 5.261", "-0.89 | -2.95 | 0.592 | 3.598", "-0.41 | -1.37 | 0.131 | 2.185", "0.00 | 0.00 | 0.000 | 1.183", "0.25 | 0.83 | 0.051 | 0.697", "0.50 | 1.67 | 0.210 | 0.324", "0.75 | 2.50 | 0.485 | 0.085", "1.00 | 3.33 | 0.881 | 0.000", "1.32 | 4.41 | (1.538) | 0.159", "1.62 | 5.41 | (2.158) | 0.619", "1.92 | 6.40 | – | 1.417", "2.22 | 7.41 | – | 2.616"]}, "host_crystal": {"primitive_cell_Å": ["4.9192 0.0000 0.0000", "-2.4596 4.2602 0.0000", "0.0000 0.0000 5.4160"], "supercell_matrix": [[-2, 1, 0], [-2, -3, 0], [2, 1, 2]], "nearest_image_Å": 13, "means_over_directions_in_r²SCAN": {"optical_permittivity": 2.4, "static_permittivity": 4.5, "mean_longitudinal_optical_phonon_meV": 124}, "masses_of_one_band_and_valley_in_HSE06": {"electron": {"density_of_states": 0.49, "harmonic_mean": 0.49}, "hole": {"density_of_states": 4.2, "harmonic_mean": 3.0}}}, "notes_on_the_results": {"notes_with_values_in_HSE06_unless_they_name_another_method": ["This N_O–S_O(+2) lies 0.51 eV above the lowest that was found at that charge, and so is metastable. The level between the two charges' lowest states is at 1.18 eV from the valence band's edge.", "In N_O–S_O(+2), N has left its site.", "The search for starts, in HSE06 or r²SCAN, met a state well under its own lowest N_O–S_O(+2), at this charge or another, in which the host had rearranged further or another defect had formed. That state wasn't taken as a start.", "In N_O–S_O(+1), N has left its site.", "In DD-r²SCAN an atom ended over 0.25 Å from its start, so the values are for another structure than HSE06's.", "In r²SCAN the level lies outside the gap, so one of the two charges would give up its carrier to a band.", "A level that involves a strongly relaxed state can depend on the cell. "]}, "run_times": ["HSE06 relaxation and search for lower electronic states in our DFT code, 4 runs (144 atoms): 19 to 25 s each on one H100.", "HSE06 in our DFT code: both charges' relaxations, the points of both curves, and the searches for lower electronic states (144 atoms): 124 s on one H100.", "HSE06 relaxation of the perfect supercell, and band edges in the primitive cell, in our DFT code (144 atoms): 15 s on one H200.", "HSE06 electron–phonon couplings with the band edges in our DFT code (144 atoms): 106 s on one H100.", "DD-r²SCAN in our DFT code: both charges' relaxations, the points of both curves, and the searches for lower electronic states (144 atoms): 190 s on one H100.", "DD-r²SCAN relaxation of the perfect supercell, and band edges in the primitive cell, in our DFT code (144 atoms): 14 s on one H200.", "HISS in our DFT code: both charges' relaxations, the points of both curves, and the searches for lower electronic states (144 atoms): 192 s on one H100.", "HISS relaxation of the perfect supercell, and band edges in the primitive cell, in our DFT code (144 atoms): 24 s on one H200.", "r²SCAN in our DFT code: both charges' relaxations, the points of both curves, and the searches for lower electronic states (144 atoms): 461 s on 32 vCPUs (Intel Xeon 6975P-C).", "r²SCAN relaxation of the perfect supercell, and band edges in the primitive cell, in our DFT code (144 atoms): 10 s on 32 vCPUs (AMD EPYC)."]}